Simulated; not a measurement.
{"material": "R-3m MgCN₂(11-20) on Pnma GeSe(100)", "family": "junctions of semiconductors and insulators", "design": {"substrate": "GeSe", "film": "MgCN2", "fit": 1}, "method": "One abrupt interface between two stoichiometric slabs in vacuum, at 0 K, with the film strained to the substrate. Indices are on the axes of each space group's standard setting. Each crystal was relaxed beforehand in r²SCAN+rVV10 in VASP. The learned potential PET-MAD ranked its faces and endings, and with D3 chose the arrangement, and but for magnetic metals and some other magnets set the film's thinning and inner displacements and each slab's far face, which DFT holds as they are. r²SCAN+rVV10 in our DFT code (PAW, 480 eV, dipole correction) relaxed up to 6 Å on each side of the interface, and the same atoms of each slab alone, for up to three pairs of endings. The values are those of the pair with the highest work of separation less the cost of its two cuts, which is the potential's less what the bare slabs gain in DFT. Band edges are those of the unstrained bulk crystals in HSE06, plus any spin–orbit shift from r²SCAN in VASP, lined up by the atoms' potentials in each slab's middle, and followed to the interface along any field there.", "check_against_measurements": {"summary": "The valence offsets were compared with published measurements on 103 pairs, whatever face was measured, and the conduction offsets on 40, many of them derived from measured gaps. They were 0.91 and 0.93 eV off (root mean square). Half of the valence offsets were within 0.38 eV, but 19 missed by over 1 eV, and the worst by 3.9 eV. Sorted afterwards, those with a face that is said to be made neutral by a partly filled plane, or with a warning of a field, did no better than predicting no change, and those with a gap of over 6 eV were about 1.2 eV off. The work and the dipole are unchecked. About a fifth of the library was added after this comparison: most of its magnets, ordered alloys and semimetals, every crystal of over 24 atoms, and those with Pr, Nd or a noble gas.", "properties": {"valence offset": {"bar": "missed, with a mean error in a change of 0.92 eV, against a bar of 0.35 and 1.76 for predicting no change", "least_change_taken_as_resolved": "0.95 eV"}, "conduction offset": {"bar": "missed, with a mean error in a change of 0.70 eV, against a bar of 0.35 and 1.42 for predicting no change", "least_change_taken_as_resolved": "0.95 eV"}}}, "known_limit": "Our DFT code often warns that a k-mesh, which is shifted off Γ, lacks the crystal's symmetry. For 107 bulk crystals with that warning, the HSE06 gaps were within 0.1 eV of VASP's. Its effect on the slabs is untested.", "warnings": ["Nothing tests how far the two crystals would react in time, or whether this interface could be grown. Other faces, endings or oxygen contents can give very different values."], "caution": "Some of these results are doubtful; see the notes after them.", "substrate": {"formula": "GeSe", "space_group": "Pnma", "lattice_lengths_A": [10.904, 3.785, 4.571], "face": "(100)", "cells_in_the_ending": 1, "outer_planes_before_relaxing": "GeSe, GeSe at 2.6 Å", "on_the_relaxed_bare_face": "each element's outermost atom lies at a depth of 0.0 Å for Ge and 0.2 Å for Se", "hse06_gap_eV": 1.33, "r2scan_rvv10_gap_without_spin_orbit_coupling_eV": 1.04, "spin_orbit_coupling_included": true, "bare_ionisation_energy_eV": 4.96, "bare_electron_affinity_eV": 3.63}, "film": {"formula": "MgCN2", "space_group": "R-3m", "lattice_lengths_A": [3.243, 3.243, 14.116], "face": "(11-20)", "cells_in_the_ending": 1, "outer_planes_before_relaxing": "MgCN₂, MgCN₂ at 1.6 Å", "on_the_relaxed_bare_face": "each element's outermost atom lies at a depth of 0.0 Å for C, 0.0 Å for N and 0.3 Å for Mg", "note": "The lattice lengths are the unstrained crystal's, and the bare levels the strained film's.", "hse06_gap_eV": 5.03, "r2scan_rvv10_gap_without_spin_orbit_coupling_eV": 4.21, "spin_orbit_coupling_included": false, "bare_ionisation_energy_eV": 6.05, "bare_electron_affinity_eV": 1.02}, "fit": "2 cells of MgCN₂(11-20) on 3 of GeSe(100), with [2-201] along [011], in 51.9 Å² and 156 atoms; the film is strained by +1.1% and −2.9% in the plane and +1.0% along its normal", "values": {"valence_offset_eV": -1.19, "conduction_offset_eV": 2.5, "work_of_separation_J_per_m2": 0.35, "shortest_distance_across_A": 2.67, "interface_dipole_eV": -0.11, "alignment": "straddling (type I), with the lower conduction edge in GeSe and the higher valence edge in GeSe"}, "standard_errors": {}, "definitions": {"valence_offset_eV": "The film's valence edge less the substrate's.", "conduction_offset_eV": "The film's conduction edge less the substrate's.", "work_of_separation_J_per_m2": "The energy to part the interface into two relaxed slabs, with the film still strained.", "shortest_distance_across_A": "The shortest distance between an atom of the substrate and one of the film.", "interface_dipole_eV": "How far joining raises the film's levels against the substrate's, from where a common vacuum level puts them."}, "search": ["the learned potential PET-MAD, with D3's dispersion, relaxed 32 placings, and has a work of separation of 0.36 J/m² for this one", "GeSe ends, before relaxing and in one cell of its face, in GeSe, GeSe at 2.6 Å", "MgCN₂ ends, before relaxing and in one cell of its face, in MgCN₂, MgCN₂ at 1.6 Å"], "other_endings": [], "bonding": "shortest distance across 2.67 Å (N–Ge, the film's atom first); contacts within 1.17 times their covalent radii and 0.7 Å of both atoms' shortest: none", "structure": {"cell_A": [[3.785, 4.571, 0.0], [-7.571, 4.571, 0.0], [0.0, 0.0, 60.48]], "symbols": "Ge Se Se Ge Ge Se Se Ge Ge Se Se Ge Ge Se Se Ge Ge Se Se Ge Ge Se Se Ge Ge Se Se Ge Ge Se Se Ge Ge Se Se Ge Ge Se Se Ge Ge Se Se Ge Ge Se Se Ge Ge Se Se Ge Ge Se Se Ge Ge Se Se Ge Mg C N N Mg C N N Mg C N N Mg C N N Mg C N N Mg C N N Mg C N N Mg C N N Mg C N N Mg C N N Mg C N N Mg C N N Mg C N N Mg C N N Mg C N N Mg C N N Mg C N N Mg C N N Mg C N N Mg C N N Mg C N N Mg C N N Mg C N N Mg C N N", "substrate_atoms": 60, "positions_from_the_learned_potential_A": [[-0.95, 7.39, 7.52], [-6.63, 4.54, 7.73], [-0.95, 6.83, 9.99], [-2.84, 5.12, 10.21], [-4.73, 4.04, 13.04], [-2.84, 6.91, 13.3], [-0.95, 4.62, 15.53], [-2.84, 6.33, 15.8], [-0.95, 7.39, 18.49], [-6.62, 4.52, 18.76], [-0.95, 6.81, 20.99], [-2.84, 5.1, 21.25], [-4.73, 4.04, 23.94], [-2.84, 6.91, 24.21], [-0.95, 4.62, 26.44], [-2.84, 6.33, 26.71], [-1.04, 7.44, 29.36], [-6.68, 4.46, 29.77], [-0.97, 6.8, 31.86], [-2.73, 5.02, 32.18], [-4.74, 7.39, 7.52], [0.94, 4.54, 7.73], [-4.73, 6.83, 9.99], [-6.63, 5.12, 10.21], [2.84, 4.04, 13.04], [0.95, 2.34, 13.3], [-4.73, 4.62, 15.53], [0.95, 1.75, 15.8], [-4.73, 7.39, 18.49], [0.95, 4.52, 18.76], [-4.73, 6.81, 20.99], [-6.62, 5.1, 21.25], [2.84, 4.04, 23.94], [0.95, 2.34, 24.21], [-4.73, 4.62, 26.44], [0.95, 1.75, 26.71], [-4.71, 7.32, 29.86], [1.02, 4.56, 29.8], [-4.71, 6.81, 32.49], [-6.7, 5.12, 32.72], [-0.95, 2.82, 7.52], [-2.84, 4.54, 7.73], [-0.95, 2.26, 9.99], [0.94, 5.12, 10.21], [-0.95, 4.04, 13.04], [-2.84, 2.34, 13.3], [2.84, 4.62, 15.53], [-2.84, 1.75, 15.8], [-0.95, 2.82, 18.49], [-2.84, 4.52, 18.76], [-0.95, 2.23, 20.99], [0.95, 5.1, 21.25], [-0.95, 4.04, 23.94], [-2.84, 2.34, 24.21], [2.84, 4.62, 26.44], [-2.84, 1.75, 26.71], [-0.94, 2.93, 29.43], [-2.92, 4.61, 29.73], [-0.96, 2.43, 31.86], [1.0, 5.32, 32.15], [-6.58, 4.94, 52.64], [-2.8, 2.66, 52.96], [3.11, 3.86, 52.93], [0.76, 6.03, 52.93], [-3.74, 4.94, 51.36], [-1.85, 7.22, 51.19], [-5.57, 3.86, 51.19], [-1.91, 6.01, 51.18], [-6.58, 4.93, 49.54], [-2.8, 2.65, 49.6], [2.91, 3.86, 49.61], [0.96, 6.0, 49.6], [-3.75, 4.93, 47.95], [-1.85, 7.22, 47.95], [-5.56, 3.86, 47.95], [-1.93, 6.0, 47.95], [-6.59, 4.93, 46.31], [-2.8, 2.64, 46.31], [2.96, 3.86, 46.31], [0.91, 6.0, 46.31], [-3.75, 4.93, 44.67], [-1.85, 7.22, 44.67], [-5.56, 3.86, 44.67], [-1.93, 6.0, 44.67], [-6.59, 4.93, 43.03], [-2.8, 2.64, 43.03], [2.96, 3.86, 43.04], [0.91, 6.0, 43.03], [-3.75, 4.93, 41.4], [-1.85, 7.22, 41.4], [-5.56, 3.86, 41.4], [-1.93, 6.0, 41.39], [-6.59, 4.93, 39.75], [-2.8, 2.64, 39.75], [2.9, 3.86, 39.74], [0.98, 6.0, 39.75], [-3.75, 4.91, 38.16], [-1.86, 7.2, 38.12], [-5.63, 3.84, 38.09], [-1.86, 5.98, 38.13], [-6.57, 4.9, 36.41], [-2.8, 2.63, 36.45], [2.93, 3.85, 36.49], [0.97, 5.99, 36.42], [-3.7, 4.99, 34.98], [-1.82, 7.3, 34.84], [-5.45, 3.94, 34.74], [-1.98, 6.1, 34.98], [-0.9, 4.94, 52.64], [-4.69, 7.23, 52.96], [-2.57, 3.86, 52.93], [-4.91, 6.03, 52.93], [1.94, 4.94, 51.36], [0.05, 2.65, 51.19], [0.11, 3.86, 51.19], [-0.02, 1.44, 51.18], [-0.91, 4.93, 49.54], [-4.69, 7.22, 49.6], [-2.77, 3.86, 49.61], [-4.71, 6.0, 49.6], [1.93, 4.93, 47.95], [0.04, 2.64, 47.95], [0.12, 3.86, 47.95], [-0.04, 1.43, 47.95], [-0.91, 4.93, 46.31], [-4.69, 7.22, 46.31], [-2.72, 3.86, 46.31], [-4.77, 6.0, 46.31], [1.93, 4.93, 44.67], [0.04, 2.64, 44.67], [0.12, 3.86, 44.67], [-0.04, 1.43, 44.67], [-0.91, 4.93, 43.03], [-4.69, 7.22, 43.03], [-2.72, 3.86, 43.04], [-4.77, 6.0, 43.03], [1.93, 4.93, 41.4], [0.04, 2.64, 41.4], [0.12, 3.86, 41.4], [-0.04, 1.43, 41.39], [-0.9, 4.93, 39.77], [-4.69, 7.22, 39.75], [-2.79, 3.86, 39.76], [-4.71, 6.0, 39.75], [1.94, 4.94, 38.14], [0.05, 2.65, 38.1], [0.06, 3.87, 38.14], [0.04, 1.43, 38.05], [-0.92, 4.93, 36.46], [-4.69, 7.2, 36.5], [-2.78, 3.84, 36.48], [-4.74, 5.99, 36.51], [1.87, 4.8, 34.95], [0.0, 2.49, 34.84], [0.14, 3.67, 35.04], [-0.1, 1.27, 34.66]], "relaxed_positions_A": [[-0.95, 7.39, 7.52], [-6.63, 4.54, 7.73], [-0.95, 6.83, 9.99], [-2.84, 5.12, 10.21], [-4.73, 4.04, 13.04], [-2.84, 6.91, 13.3], [-0.95, 4.62, 15.53], [-2.84, 6.33, 15.8], [-0.95, 7.39, 18.49], [-6.62, 4.52, 18.76], [-0.95, 6.81, 20.99], [-2.84, 5.1, 21.25], [-4.73, 4.04, 23.94], [-2.84, 6.91, 24.21], [-0.95, 4.62, 26.44], [-2.84, 6.33, 26.71], [-0.98, 7.42, 29.3], [-6.66, 4.51, 29.63], [-0.96, 6.82, 31.81], [-2.78, 5.07, 32.11], [-4.74, 7.39, 7.52], [0.94, 4.54, 7.73], [-4.73, 6.83, 9.99], [-6.63, 5.12, 10.21], [2.84, 4.04, 13.04], [0.95, 2.34, 13.3], [-4.73, 4.62, 15.53], [0.95, 1.75, 15.8], [-4.73, 7.39, 18.49], [0.95, 4.52, 18.76], [-4.73, 6.81, 20.99], [-6.62, 5.1, 21.25], [2.84, 4.04, 23.94], [0.95, 2.34, 24.21], [-4.73, 4.62, 26.44], [0.95, 1.75, 26.71], [-4.72, 7.35, 29.61], [0.99, 4.55, 29.69], [-4.73, 6.8, 32.19], [-6.73, 5.11, 32.27], [-0.95, 2.82, 7.52], [-2.84, 4.54, 7.73], [-0.95, 2.26, 9.99], [0.94, 5.12, 10.21], [-0.95, 4.04, 13.04], [-2.84, 2.34, 13.3], [2.84, 4.62, 15.53], [-2.84, 1.75, 15.8], [-0.95, 2.82, 18.49], [-2.84, 4.52, 18.76], [-0.95, 2.23, 20.99], [0.95, 5.1, 21.25], [-0.95, 4.04, 23.94], [-2.84, 2.34, 24.21], [2.84, 4.62, 26.44], [-2.84, 1.75, 26.71], [-0.94, 2.9, 29.33], [-2.88, 4.57, 29.62], [-0.95, 2.35, 31.79], [0.98, 5.25, 32.09], [-6.55, 4.97, 52.64], [-2.77, 2.68, 52.96], [3.14, 3.88, 52.93], [0.79, 6.05, 52.93], [-3.71, 4.96, 51.36], [-1.82, 7.25, 51.19], [-5.54, 3.89, 51.19], [-1.88, 6.04, 51.18], [-6.55, 4.96, 49.54], [-2.77, 2.67, 49.6], [2.94, 3.89, 49.61], [0.99, 6.02, 49.6], [-3.72, 4.95, 47.95], [-1.82, 7.24, 47.95], [-5.53, 3.88, 47.95], [-1.9, 6.02, 47.95], [-6.56, 4.95, 46.31], [-2.77, 2.67, 46.31], [2.99, 3.88, 46.31], [0.94, 6.02, 46.31], [-3.72, 4.95, 44.67], [-1.82, 7.24, 44.67], [-5.53, 3.88, 44.67], [-1.9, 6.02, 44.67], [-6.56, 4.95, 43.04], [-2.77, 2.67, 43.03], [2.99, 3.88, 43.04], [0.94, 6.02, 43.03], [-3.72, 4.95, 41.4], [-1.82, 7.24, 41.4], [-5.53, 3.88, 41.4], [-1.9, 6.02, 41.39], [-6.56, 4.92, 39.74], [-2.77, 2.64, 39.76], [2.93, 3.86, 39.79], [1.01, 5.99, 39.72], [-3.72, 4.86, 38.16], [-1.83, 7.15, 38.12], [-5.61, 3.8, 38.15], [-1.83, 5.93, 38.08], [-6.56, 4.78, 36.38], [-2.78, 2.5, 36.49], [2.94, 3.73, 36.55], [0.98, 5.86, 36.4], [-3.7, 4.77, 35.05], [-1.81, 7.06, 34.86], [-5.4, 3.69, 34.88], [-1.99, 5.85, 34.88], [-0.87, 4.97, 52.64], [-4.66, 7.25, 52.96], [-2.54, 3.88, 52.93], [-4.88, 6.05, 52.93], [1.97, 4.96, 51.36], [0.08, 2.68, 51.19], [0.14, 3.89, 51.19], [0.01, 1.46, 51.18], [-0.88, 4.96, 49.54], [-4.66, 7.24, 49.6], [-2.74, 3.89, 49.61], [-4.68, 6.02, 49.6], [1.96, 4.95, 47.95], [0.07, 2.67, 47.95], [0.15, 3.88, 47.95], [-0.01, 1.45, 47.95], [-0.88, 4.95, 46.31], [-4.66, 7.24, 46.31], [-2.69, 3.88, 46.31], [-4.74, 6.02, 46.31], [1.96, 4.95, 44.67], [0.07, 2.67, 44.67], [0.15, 3.88, 44.67], [-0.01, 1.45, 44.67], [-0.88, 4.95, 43.04], [-4.66, 7.24, 43.03], [-2.69, 3.88, 43.04], [-4.74, 6.02, 43.03], [1.96, 4.95, 41.4], [0.07, 2.67, 41.4], [0.15, 3.88, 41.4], [-0.01, 1.45, 41.39], [-0.88, 4.92, 39.75], [-4.66, 7.21, 39.76], [-2.76, 3.86, 39.81], [-4.69, 6.0, 39.73], [1.96, 4.87, 38.13], [0.07, 2.59, 38.11], [0.09, 3.8, 38.18], [0.05, 1.37, 38.03], [-0.88, 4.78, 36.43], [-4.67, 7.09, 36.52], [-2.75, 3.71, 36.59], [-4.72, 5.87, 36.48], [1.91, 4.67, 34.97], [0.03, 2.35, 34.85], [0.2, 3.54, 35.03], [-0.12, 1.14, 34.69]], "largest_force_eV_per_A": 0.133}, "notes_on_the_results": {"warnings": ["The calculated cell of GeSe differs in shape from its measured one by over 5%, so the fit and the strains may not be the real crystal's."]}, "run_times": ["structure search with the learned potential PET-MAD and D3 (156 atoms): 314 s on 16 vCPUs (AMD EPYC).", "r²SCAN+rVV10 potentials and edges of a bulk crystal in our DFT code, 2 runs (4 to 8 atoms): 4 to 7 s each on 16 vCPUs (AMD EPYC).", "HSE06 band edges of a bulk crystal in our DFT code, 2 runs (4 to 8 atoms): 6 to 10 s each on 16 vCPUs (AMD EPYC).", "r²SCAN+rVV10 relaxation of a slab in our DFT code, 3 runs (60 to 156 atoms): 90 to 1,075 s each on 16 vCPUs (Intel Xeon).", "r²SCAN+rVV10 single point of a slab in our DFT code, 3 runs (60 to 156 atoms): 108 to 313 s each on 16 vCPUs (Intel Xeon)."]}